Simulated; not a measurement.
{"formula": "Na2PbI4", "space_group": "Cmmm", "property": "point defect", "of": {"defect": "O on I's site", "site": ["I", "4g", 0.2434, 0, 0]}, "method": {"name": "HSE06 supercell at one k-point, with the atoms held where r²SCAN+rVV10 left them after a search in PBEsol, and corrected for its size", "program": "VASP 6.6.1, with our DFT code for the band gap and the permittivities, and pydefect 0.10.1 for the correction", "known_error": "Only two deep acceptors' levels were checked, which were 0.06 and 0.13 eV deeper than measured; it binds localised holes less deeply than our study in r²SCAN, by up to 2 eV in the widest gaps."}, "notes": ["Only the nearest neighbours are listed, so longer bonds may be left out.", "In such a compound of Pb, HSE06's gap may be too wide as well as too narrow, and the levels' depths err with it.", "The remaining notes are on the crystal's structure and ground state.", "Without spin–orbit coupling, the gap in r²SCAN+rVV10 of a halide of Tl or Pb is typically about 10% too narrow.", "With spin–orbit coupling a gap in r²SCAN+rVV10 is usually too narrow, so it needn't be nearer the real one than the gap without."], "caution": "Some of these results are doubtful; see the notes after them.", "values": {"host_band_gap_eV": 3.57, "stable_charges": [0, -1], "further_charges_may_be_stable": true, "transition_levels": [{"charges": "0/-1", "above_valence_band_eV": null, "below_conduction_band_eV": null}]}, "structure": {"cell": {"a": 8.981, "b": 12.824, "c": 4.543}, "sites": [["Na", "4e", 0.25, 0.25, 0], ["Pb", "2c", 0.5, 0, 0.5], ["I", "4g", 0.2434, 0, 0], ["I", "4j", 0, 0.2481, 0.5]], "relaxed_in": "r²SCAN+rVV10", "starting_structure": "a calculated one from the Alexandria database"}, "ground_state": {"method": "r²SCAN+rVV10", "program": "our DFT code", "energy_above_hull_meV_per_atom": 2, "magnetic_order": "none"}, "notes_on_the_results": {"notes": ["Charges from +1 to −1 were calculated, in a supercell of 56 atoms whose images lie 12.8 Å apart. There, at one mean-value k-point, away from Γ, VASP relaxed nine defect structures with PBEsol, and then, with r²SCAN+rVV10, the best at each charge that the defect held. A relaxation stops, often at its first step in the second functional, once it is predicted to gain under 4 meV more in the first or 8 meV in the second, and that gain is counted. One that runs out of steps may have up to 50 meV left. The size correction (after Kumagai and Oba) uses a static permittivity of 6.7 to 13.7 by axis. Of two sites it is on the one that is lowest at a charge of −1, by 0.50 eV in PBEsol. Its other charges were started only there, and on another site its levels may differ.", "VASP then ran HSE06 on three of the defect's structures and on the perfect cell, with the atoms held. Those are the states that were stable in r²SCAN or might become so, and the hybrid hasn't tested any other charge. The valence-band top is the perfect cell's highest level, moved by r²SCAN's step from its k-point to the true top, and the gap of 3.6 eV is HSE06's by our DFT code. These values leave out spin–orbit coupling, which narrows the ground state's gap by 0.64 eV.", "As the Fermi level rises through the gap, the defect's charge goes from 0 to −1. (0/−1) isn't settled: at a charge of 0, the study in r²SCAN, with self-interaction taken out, traps its hole, and the hybrid binds it less than that study does, and by under 0.6 eV if at all, on a structure from that study. It isn't known whether the defect can turn positive.", "Counting from the valence-band top, the study from r²SCAN+rVV10's energies, in the same gap, has (0/−1) at 0.81 eV. That study's energy at a charge of 0 isn't plain r²SCAN's, whose self-interaction tends to spread a carrier. The trapped hole's energy is taken from its orbital, as calculated in the same structure without that carrier.", "At a charge of −1, it has 2 Pb at 2.26 Å and 2 Na at 2.31 Å, where I had 2 Na at 3.21 Å and 2 Pb at 3.24 Å, and lies 1.0 Å off the site, and 2 Na atoms have moved 1.1 to 1.2 Å towards the defect's site.", "With self-interaction taken out, the study in r²SCAN traps a hole 0.81 eV from the valence-band top, at a charge of 0. Methods can differ by half an eV or more on such a carrier, even on one structure.", "These further numbers aren't settled. A state at a charge of 0 isn't counted, since a carrier is bound less than in r²SCAN with its self-interaction taken out. If it is counted, then by HSE06's own states, at 0 and −1, (0/−1) lies 0.46 eV above the valence-band top.", "No starting structure put a second hole into the first one's distortion, so a state with two may lie lower than any here, which would deepen its level or add one."]}, "run_times": {"this_property": ["Our DFT code, r²SCAN single point, 2 runs (7 atoms): 7 s (32 k-points) and 9 s (144 k-points) on 4 vCPUs (Intel Xeon).", "Our DFT code, r²SCAN single point with band energies, 3 runs (7 atoms): from 6 s (105 k-points, bands at 4 k-points) to 9 s (32 k-points, bands at 64 k-points) on 4 vCPUs, summing to 22 s.", "Our DFT code, HSE06 single point with band energies (7 atoms, 36 k-points, bands at 5 k-points): 66 s on 16 vCPUs (Intel Xeon).", "Our DFT code, r²SCAN DFPT Γ-point phonons, permittivity and Born charges with their ground state (7 atoms, 32 k-points, 150-point k-mesh for the density and further k-points of its own for the field's response): 26 s on 16 vCPUs (Intel Xeon).", "pydefect, finite-size charge corrections, 14 runs: 2 to 4 s each on 4 vCPUs, summing to 34 s.", "Its runs, timed or not, include those on the perfect crystal, and the semilocal search for the defect's structures."]}}